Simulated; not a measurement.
{"series": "Core levels of the products of the adsorption of water and the alcohols, ROH, on bare amorphous HfO₂", "what_changes": "the group R", "about": "These values are gathered from the members' own records, and the series may have further members that aren't given here. A pair of members is compared in the methods that have both. The methods disagree on it if two put it in opposite orders, each by more than any stated margin, and it's otherwise too close to tell if one is within that margin. Signs are counted likewise. A percentage is null where the mean size is within the margin. Agreement between methods doesn't show that they're right.", "quantities": [{"quantity": "O 1s binding energy from the clean face's vacuum level, in eV", "methods_and_checks": ["Plane-wave PAW DFT in VASP 6.6.1, as the difference of total energies with and without a core hole, corrected on a surface for the hole's periodic images. Each functional takes the same structure, which r²SCAN+rVV10 in our DFT code relaxed, mostly from a learned potential's proposal. Each element's binding energies are tied to one measured line, so the functionals' agreement on their size shows little, and it's their changes between members that test them. The runs have a frozen core, and on our test molecules r²SCAN's 2p shifts of Al, Si, P and S were on average 6 to 7% larger than all-electron PySCF's, by up to 0.6 eV, and some metals' were off by as large a share or more. A small shift whose initial- and final-state parts nearly cancel can be off by a larger one. A member with unlike atoms of an element gives the sort that its note names. Unless the quantity names an element, that atom can be of another element from one member to the next, as the one that binds comes first. Outside metals each face has its own zero, its vacuum level, so a change of binding energy between faces includes that of their potentials, and spectra wouldn't show it as it stands. Members can differ in their site and coverage, and their own records have the known errors."], "members": [{"member": "H2O", "note": "1s of O in OH, bonded to H, and to Hf of the surface; its sort is unchecked against measurements", "r²SCAN": 536.76, "HSE06": 536.73, "PBEsol": 536.82}, {"member": "MeOH", "note": "1s of O in CH3O, bonded to C, and to Hf of the surface; its sort is unchecked against measurements", "r²SCAN": 536.02, "HSE06": 535.96, "PBEsol": 536.18}, {"member": "EtOH", "note": "1s of O in C2H5O, bonded to C, and to Hf of the surface; its sort is unchecked against measurements", "r²SCAN": 536.39, "HSE06": 536.36, "PBEsol": 536.54}], "agreement": {"margin": 0.1, "all methods": {"on_each_member's_sign": {"agree": 3, "disagree": 0}, "on_each_pair's_order": {"agree": 3, "disagree": 0}}, "HSE06 against r²SCAN": {"on_each_member's_sign": {"agree": 3, "disagree": 0}, "on_each_pair's_order": {"agree": 3, "disagree": 0}, "mean_difference": -0.04, "mean_absolute_difference_as_percent_of_the_mean_size": 0.0, "mean_absolute_difference_in_changes_between_members_as_percent_of_their_mean_size": 4.1}, "PBEsol against r²SCAN": {"on_each_member's_sign": {"agree": 3, "disagree": 0}, "on_each_pair's_order": {"agree": 3, "disagree": 0}, "mean_difference": 0.123, "mean_absolute_difference_as_percent_of_the_mean_size": 0.0, "mean_absolute_difference_in_changes_between_members_as_percent_of_their_mean_size": 13.5}}}, {"quantity": "shift of the named atom's line from the free molecule's, in eV", "methods_and_checks": ["Plane-wave PAW DFT in VASP 6.6.1, as the difference of total energies with and without a core hole, corrected on a surface for the hole's periodic images. Each functional takes the same structure, which r²SCAN+rVV10 in our DFT code relaxed, mostly from a learned potential's proposal. Each element's binding energies are tied to one measured line, so the functionals' agreement on their size shows little, and it's their changes between members that test them. The runs have a frozen core, and on our test molecules r²SCAN's 2p shifts of Al, Si, P and S were on average 6 to 7% larger than all-electron PySCF's, by up to 0.6 eV, and some metals' were off by as large a share or more. A small shift whose initial- and final-state parts nearly cancel can be off by a larger one. A member with unlike atoms of an element gives the sort that its note names. Unless the quantity names an element, that atom can be of another element from one member to the next, as the one that binds comes first. Outside metals each face has its own zero, its vacuum level, so a change of binding energy between faces includes that of their potentials, and spectra wouldn't show it as it stands. Members can differ in their site and coverage, and their own records have the known errors."], "members": [{"member": "H2O", "note": "1s of O in OH, bonded to H, and to Hf of the surface; counted from free H2O's O bonded to 2 H; its sort is unchecked against measurements", "r²SCAN": -3.14, "HSE06": -3.17, "PBEsol": -3.08}, {"member": "MeOH", "note": "1s of O in CH3O, bonded to C, and to Hf of the surface; counted from free MeOH's O bonded to H and C; its sort is unchecked against measurements", "r²SCAN": -3.08, "HSE06": -3.14, "PBEsol": -3.0}, {"member": "EtOH", "note": "1s of O in C2H5O, bonded to C, and to Hf of the surface; counted from free EtOH's O bonded to H and C; its sort is unchecked against measurements", "r²SCAN": -2.37, "HSE06": -2.4, "PBEsol": -2.29}], "agreement": {"margin": 0.1, "all methods": {"on_each_member's_sign": {"agree": 3, "disagree": 0}, "on_each_pair's_order": {"agree": 2, "disagree": 0, "too_close_to_tell": 1}}, "HSE06 against r²SCAN": {"on_each_member's_sign": {"agree": 3, "disagree": 0}, "on_each_pair's_order": {"agree": 2, "disagree": 0, "too_close_to_tell": 1}, "mean_difference": -0.04, "mean_absolute_difference_as_percent_of_the_mean_size": 1.4, "mean_absolute_difference_in_changes_between_members_as_percent_of_their_mean_size": 3.9}, "PBEsol against r²SCAN": {"on_each_member's_sign": {"agree": 3, "disagree": 0}, "on_each_pair's_order": {"agree": 2, "disagree": 0, "too_close_to_tell": 1}, "mean_difference": 0.0733, "mean_absolute_difference_as_percent_of_the_mean_size": 2.6, "mean_absolute_difference_in_changes_between_members_as_percent_of_their_mean_size": 2.6}}}, {"quantity": "shift from the substrate's own line, of a surface atom that the species has changed, in eV", "methods_and_checks": ["Plane-wave PAW DFT in VASP 6.6.1, as the difference of total energies with and without a core hole, corrected on a surface for the hole's periodic images. Each functional takes the same structure, which r²SCAN+rVV10 in our DFT code relaxed, mostly from a learned potential's proposal. Each element's binding energies are tied to one measured line, so the functionals' agreement on their size shows little, and it's their changes between members that test them. The runs have a frozen core, and on our test molecules r²SCAN's 2p shifts of Al, Si, P and S were on average 6 to 7% larger than all-electron PySCF's, by up to 0.6 eV, and some metals' were off by as large a share or more. A small shift whose initial- and final-state parts nearly cancel can be off by a larger one. A member with unlike atoms of an element gives the sort that its note names. Unless the quantity names an element, that atom can be of another element from one member to the next, as the one that binds comes first. Outside metals each face has its own zero, its vacuum level, so a change of binding energy between faces includes that of their potentials, and spectra wouldn't show it as it stands. Members can differ in their site and coverage, and their own records have the known errors."], "members": [{"member": "H2O", "note": "4f7/2 of surface Hf bonded to 5 O, and to O of the species; its sort is unchecked against measurements", "r²SCAN": -0.1, "HSE06": -0.12, "PBEsol": -0.1}, {"member": "MeOH", "note": "4f7/2 of surface Hf bonded to 5 O, and to O of the species; its sort is unchecked against measurements", "r²SCAN": -0.41, "HSE06": -0.43, "PBEsol": -0.4}, {"member": "EtOH", "note": "4f7/2 of surface Hf bonded to 5 O, and to O of the species; its sort is unchecked against measurements", "r²SCAN": -0.19, "HSE06": -0.19, "PBEsol": -0.19}], "agreement": {"margin": 0.1, "all methods": {"on_each_member's_sign": {"agree": 2, "disagree": 0, "too_close_to_tell": 1}, "on_each_pair's_order": {"agree": 2, "disagree": 0, "too_close_to_tell": 1}}, "HSE06 against r²SCAN": {"on_each_member's_sign": {"agree": 2, "disagree": 0, "too_close_to_tell": 1}, "on_each_pair's_order": {"agree": 2, "disagree": 0, "too_close_to_tell": 1}, "mean_difference": -0.0133, "mean_absolute_difference_as_percent_of_the_mean_size": 5.7, "mean_absolute_difference_in_changes_between_members_as_percent_of_their_mean_size": 6.5}, "PBEsol against r²SCAN": {"on_each_member's_sign": {"agree": 2, "disagree": 0, "too_close_to_tell": 1}, "on_each_pair's_order": {"agree": 2, "disagree": 0, "too_close_to_tell": 1}, "mean_difference": 0.00333, "mean_absolute_difference_as_percent_of_the_mean_size": 1.4, "mean_absolute_difference_in_changes_between_members_as_percent_of_their_mean_size": 3.2}}}, {"quantity": "C 1s binding energy from the clean face's vacuum level, in eV", "methods_and_checks": ["Plane-wave PAW DFT in VASP 6.6.1, as the difference of total energies with and without a core hole, corrected on a surface for the hole's periodic images. Each functional takes the same structure, which r²SCAN+rVV10 in our DFT code relaxed, mostly from a learned potential's proposal. Each element's binding energies are tied to one measured line, so the functionals' agreement on their size shows little, and it's their changes between members that test them. The runs have a frozen core, and on our test molecules r²SCAN's 2p shifts of Al, Si, P and S were on average 6 to 7% larger than all-electron PySCF's, by up to 0.6 eV, and some metals' were off by as large a share or more. A small shift whose initial- and final-state parts nearly cancel can be off by a larger one. A member with unlike atoms of an element gives the sort that its note names. Unless the quantity names an element, that atom can be of another element from one member to the next, as the one that binds comes first. Outside metals each face has its own zero, its vacuum level, so a change of binding energy between faces includes that of their potentials, and spectra wouldn't show it as it stands. Members can differ in their site and coverage, and their own records have the known errors."], "members": [{"member": "MeOH", "note": "1s of C in CH3O, bonded to 3 H and O; its sort is unchecked against measurements", "r²SCAN": 291.06, "HSE06": 291.07, "PBEsol": 291.04}, {"member": "EtOH", "note": "1s of C in C2H5O, bonded to 2 H, O and C; its sort is unchecked against measurements", "r²SCAN": 291.64, "HSE06": 291.67, "PBEsol": 291.62}], "agreement": {"margin": 0.1, "all methods": {"on_each_member's_sign": {"agree": 2, "disagree": 0}, "on_each_pair's_order": {"agree": 1, "disagree": 0}}, "HSE06 against r²SCAN": {"on_each_member's_sign": {"agree": 2, "disagree": 0}, "on_each_pair's_order": {"agree": 1, "disagree": 0}, "mean_difference": 0.02, "mean_absolute_difference_as_percent_of_the_mean_size": 0.0, "mean_absolute_difference_in_changes_between_members_as_percent_of_their_mean_size": 3.4}, "PBEsol against r²SCAN": {"on_each_member's_sign": {"agree": 2, "disagree": 0}, "on_each_pair's_order": {"agree": 1, "disagree": 0}, "mean_difference": -0.02, "mean_absolute_difference_as_percent_of_the_mean_size": 0.0, "mean_absolute_difference_in_changes_between_members_as_percent_of_their_mean_size": 0.0}}}]}